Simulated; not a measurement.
{"formula": "MoSeS", "space_group": "P-6m2", "property": "point defect", "of": {"defect": "S on Se's site"}, "method": {"name": "HSE06 supercell at one k-point, with the atoms held where r²SCAN+rVV10 left them after a search in PBEsol, and corrected for its size", "program": "VASP 6.6.1, with our DFT code for the band gap and the permittivities, and pydefect 0.10.1 for the correction", "known_error": "This sort of defect wasn't checked systematically, but donors' levels deeper than 0.1 eV were 0.3 eV from measured ones on average, and anion vacancies' 0.5 eV."}, "notes": ["Charges from +2 to −2 were calculated, in a supercell of 54 atoms whose images lie 9.7 Å apart. There, at one mean-value k-point, away from Γ, VASP relaxed 15 defect structures with PBEsol, and then, with r²SCAN+rVV10, the best at each charge that the defect held. A relaxation stops, often at its first step in the second functional, once it is predicted to gain under 4 meV more in the first or 8 meV in the second, and that gain is counted. One that runs out of steps may have up to 50 meV left. The size correction (after Kumagai and Oba) uses a static permittivity of 6.4 to 15.8 by axis.", "VASP then ran HSE06 on one of the defect's structures and on the perfect cell, with the atoms held. Those are the states that were stable in r²SCAN or might become so, and the hybrid hasn't tested any other charge. The valence-band top is the perfect cell's highest level, moved by r²SCAN's step from its k-point to the true top, and the gap of 1.0 eV is HSE06's by our DFT code.", "An electron that might trap itself beside it wasn't sought. Only the nearest neighbours are listed, so longer bonds may be left out."], "caution": "The crystal's structure or ground state is in some doubt; see the notes after the results.", "values": {"host_band_gap_eV": 0.99, "stable_charges": [0], "transition_levels": []}, "structure": {"cell": {"a": 3.237, "c": 12.766}, "sites": [["Mo", "1a", 0, 0, 0], ["Mo", "1d", "1/3", "2/3", 0.5], ["Se", "2g", 0, 0, 0.3683], ["S", "2h", "1/3", "2/3", 0.1204]], "relaxed_in": "r²SCAN+rVV10", "starting_structure": "a calculated one from the Alexandria database"}, "ground_state": {"method": "r²SCAN+rVV10", "program": "our DFT code", "energy_above_hull_meV_per_atom": 13, "magnetic_order": "none"}, "notes_on_the_results": {"notes": ["The defect is neutral at every Fermi level, with no level found in the gap. No positive state was found to be stable in the gap. No negative state was found to be stable in the gap.", "Counting from the valence-band top, the study from r²SCAN+rVV10's energies, in the same gap, has no level in the gap.", "At a charge of 0, it has 3 Mo at 2.39 Å, where Se had 3 Mo at 2.51 Å.", "The remaining notes are on the crystal's structure and ground state.", "At its size, the gap in r²SCAN+rVV10 is typically 20 to 40% too narrow, by our tests, and can be under half the real one."]}, "run_times": {"this_property": ["Our DFT code, r²SCAN single point, 2 runs (6 atoms): 5 s (98 k-points) and 7 s (432 k-points) on 4 vCPUs (AMD EPYC).", "Our DFT code, r²SCAN single point with band energies, 3 runs (6 atoms): from 6 s (300 k-points, bands at 13 k-points) to 13 s (300 k-points, bands at 124 k-points) on 4 vCPUs (AMD EPYC), summing to 30 s.", "Our DFT code, HSE06 single point with band energies (6 atoms, 243 k-points, bands at 2 k-points): 40 s on 16 vCPUs (AMD EPYC).", "Our DFT code, HSE06 single point (6 atoms, 243 k-points): 28 s on 16 vCPUs (AMD EPYC).", "Our DFT code, r²SCAN DFPT Γ-point phonons, permittivity and Born charges with their ground state (6 atoms, 300 k-points, further k-points of its own for the field's response): 24 s on 16 vCPUs (AMD EPYC).", "pydefect, finite-size charge corrections, 12 runs: 2 to 3 s each on 4 vCPUs (AMD EPYC), summing to 26 s.", "Its runs, timed or not, include those on the perfect crystal, and the semilocal search for the defect's structures."]}}